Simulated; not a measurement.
{"formula": "CsMnGe2Br8", "space_group": "P-1", "property": "effective masses", "method": {"name": "r²SCAN+U+rVV10 without spin–orbit coupling or phonons, as the bare bands' conductivity masses, averaged over each edge's carriers at 300 K", "program": "The DFT code and BoltzTraP2 26.3.1", "known_error": "We have no test on magnets, whose masses depend strongly on the functional and the U."}, "notes": ["A carrier's mass is the harmonic mean over directions.", "The distance to the next band is the least at one k-point, among the states within 0.1 eV of the edge.", "A density-of-states mass is that of one band with both spins which would hold as many carriers.", "The moments are held in their order, which a real crystal may have lost at 300 K. Another order, even of nearly the same energy, can halve or double a heavy mass.", "Values are capped at 50 mₑ. A heavier mass is only rough, and the interpolation's noise can make it far too light.", "These masses can depend strongly on the U, and with the same U two codes differed by a quarter in one of our tests. Real carriers in such a crystal may hop as small polarons, which are left out.", "Coordinates of k are in the reciprocal axes of the conventional cell.", "The remaining notes are on the crystal's structure and ground state.", "In our tests on five chlorides and bromides, the gap in r²SCAN with a U was up to 1.5 eV too narrow.", "r²SCAN+U+rVV10 can choose the wrong magnetic order, or give one to a crystal that really has none."], "caution": "Some of these results are doubtful; see the notes after them.", "values": {"electron_mass_mₑ": 2.1, "electron_masses_by_direction_mₑ": {"at 9° from a": 0.93, "at 10° from the normal to the ac plane": 3.2, "at 3° from the normal to the ab plane": "over 50"}, "electron_density_of_states_mass_mₑ": 2.8, "effective_density_of_conduction_states_at_300_K_per_cm3": 1.2e+20, "conduction_bottom_at": "near k = (0.51, 0.26, 0.02)", "distance_to_the_next_conduction_band_of_its_spin_eV": 2.95, "distance_to_the_conduction_bottom_of_the_other_spin_eV": 2.61, "hole_mass_mₑ": 2.5, "hole_masses_by_direction_mₑ": {"at 23° from the normal to the ac plane": 1.5, "at 7° from a": 3.3, "at 16° from [011]": 4.5}, "hole_density_of_states_mass_mₑ": 2.3, "effective_density_of_valence_states_at_300_K_per_cm3": 8.9e+19, "valence_top_at": "near k = (0.03, −0.13, 0.42)", "distance_to_the_next_valence_band_of_its_spin_eV": 0.05, "distance_to_the_valence_top_of_the_other_spin_eV": 0.11}, "structure": {"cell": {"a": 6.841, "b": 7.216, "c": 9.193, "alpha": 89.51, "beta": 90.74, "gamma": 60.63}, "sites": [["Cs", "1a", 0, 0, 0], ["Mn", "1b", 0, 0, 0.5], ["Ge", "2i", 0.2117, 0.3231, 0.3382], ["Br", "2i", 0.1002, 0.2001, 0.6754], ["Br", "2i", 0.1757, 0.6482, 0.6904], ["Br", "2i", 0.3075, 0.306, 0.0824], ["Br", "2i", 0.3527, 0.8909, 0.3677]], "relaxed_in": "r²SCAN+U+rVV10 (U = 1.7 eV on Mn)", "starting_structure": "a calculated one from the Alexandria database"}, "ground_state": {"method": "r²SCAN+U+rVV10", "program": "dft", "energy_above_hull_meV_per_atom": 121, "magnetic_order": "ferromagnetic", "kind_of_order_is_decided_in_this_method": false}, "notes_on_the_results": {"notes": ["Electrons, whose edge lies at a point near k = (0.51, 0.26, 0.02): 0.93 mₑ at 9° from a, 3.24 at 10° from the normal to the ac plane and 64 at 3° from the normal to the ab plane, with a harmonic mean of 2.15. Their density-of-states mass, that of one band with both spins which would hold as many carriers as all their valleys do, is 2.85 mₑ. At the edge's own wavevector, the next band of its spin lies 3.29 eV higher. Among the states within 0.1 eV of the edge, that vertical distance falls to about 2.95 eV. The other spin's edge lies about 2.61 eV higher.", "The gap of these bands, 0.34 eV, is well under HSE06's, 0.99, so their edges may be other states than the real ones, or have other shapes.", "The real crystal may be a metal, without these band edges.", "The remaining notes are on the crystal's structure and ground state.", "The crystal's strongest bonds, judged by their lengths, formed chains before its relaxation, and now form a three-dimensional network.", "The magnetic order is undecided, since the lowest states are too close to rank with confidence."]}, "run_times": {"this_property": ["r²SCAN+U+rVV10 single point with band energies, 6 runs (12 atoms, 100 k-points, spin-polarised): from 20 s (bands at 2 k-points) to 52 s (bands at 320 k-points) on 16 vCPUs (Intel Xeon), summing to 3.8 min.", "BoltzTraP2, band interpolation and Boltzmann transport (12 atoms, 6 bands, 600 irreducible k-points): 7 s on 4 vCPUs (Intel Xeon).", "Together these used 62 vCPU-minutes."]}}